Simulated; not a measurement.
{"formula": "GaP", "space_group": "F-43m", "property": "lattice thermal conductivity", "of": {"temperature_K": 300}, "method": {"name": "the phonons' Boltzmann equation with three-phonon, four-phonon and isotope scattering, and wave-like tunnelling between branches, on forces from r²SCAN", "program": "The DFT code, phono3py 4.13 and FourPhonon 1.3, with our own scripts for the force constants", "known_error": "In our test of r²SCAN near 300 K on 44 crystals that are bonded in three dimensions, it lay typically 13% above single crystals' measured values and 50% above polycrystals', and one in ten was off by a factor of 2."}, "notes": ["The conductivity is a mean over directions, for the perfect lattice as it is at 0 K, whether or not that survives to this temperature.", "The force constants were fitted to the forces in 76 randomly displaced supercells, with Born charges found by perturbation theory with r²SCAN.", "The strongest bonds set the cubic forces' share, which says little of a loosely held atom.", "The carriers' medians are weighted by the heat that each mode carries, and that of the free path needn't be the product of the other two. These medians follow whichever modes still carry the heat, so more scattering can raise them.", "Branches are counted from the lowest at each wavevector.", "The phonons' mesh has 9,261 wavevectors, and a listed mode's share of the heat is that of all its equivalent wavevectors together. The modes nearest Γ also stand for the longer waves that the mesh misses, so their shares, and those of the lowest frequencies, depend on the mesh.", "The grains' walls are taken to scatter every phonon.", "Wavevectors q are in the reciprocal axes of the conventional cell.", "The remaining notes are on the crystal's structure and ground state.", "The gap in r²SCAN is typically 20 to 30% too narrow, by our tests."], "values": {"conductivity_W_per_m_K": 100, "isotopically_pure_conductivity_W_per_m_K": 110, "conductivity_in_100_nm_grains_W_per_m_K": 23, "lattice_thermal_diffusivity_mm2_per_s": 57, "isochoric_heat_capacity_MJ_per_m3_K": 1.78, "heat_carriers": {"median_free_path_nm": 730, "median_speed_km_per_s": 3.2, "median_lifetime_ps": 190, "percent_of_heat_capacity_that_carries_half_the_heat": 1.6}, "frequency_below_which_heat_is_carried_cm-1": {"50%": 69, "90%": 119}, "percent_of_heat_by_frequency_cm-1": {"0 to 20": 5, "20 to 40": 10, "40 to 60": 14, "60 to 80": 32, "80 to 100": 18, "100 to 120": 11, "120 to 140": 3, "140 to 160": 2, "over 160": 4}, "percent_of_heat_by_branch": {"1": 34, "2": 34, "3": 31, "4": 0, "5": 0, "6": 0}, "modes_that_carry_the_most_heat": [{"branch": 3, "at": "q = (1/7, 1/21, 1/21)", "equivalent_wavevectors": 24, "frequency_cm-1": 60, "speed_km_per_s": 6.2, "lifetime_ps": 490, "percent_of_heat": 6.2}, {"branch": 2, "at": "q = (1/21, 1/21, 1/21)", "equivalent_wavevectors": 8, "frequency_cm-1": 17, "speed_km_per_s": 3.3, "lifetime_ps": 1500, "percent_of_heat": 2.5}, {"branch": 1, "at": "q = (1/21, 1/21, 1/21)", "equivalent_wavevectors": 8, "frequency_cm-1": 17, "speed_km_per_s": 3.3, "lifetime_ps": 1500, "percent_of_heat": 2.5}, {"branch": 3, "at": "q = (2/21, 2/21, 0)", "equivalent_wavevectors": 12, "frequency_cm-1": 52, "speed_km_per_s": 6.1, "lifetime_ps": 320, "percent_of_heat": 2.2}, {"branch": 1, "at": "q = (2/21, 2/21, 0)", "equivalent_wavevectors": 12, "frequency_cm-1": 25, "speed_km_per_s": 3.0, "lifetime_ps": 1400, "percent_of_heat": 2.2}, {"branch": 2, "at": "q = (5/21, 1/7, 1/21)", "equivalent_wavevectors": 48, "frequency_cm-1": 65, "speed_km_per_s": 3.5, "lifetime_ps": 300, "percent_of_heat": 2.2}, {"branch": 1, "at": "q = (5/21, 1/7, 1/21)", "equivalent_wavevectors": 48, "frequency_cm-1": 54, "speed_km_per_s": 3.1, "lifetime_ps": 310, "percent_of_heat": 1.8}, {"branch": 3, "at": "q = (1/7, 1/7, 1/21)", "equivalent_wavevectors": 24, "frequency_cm-1": 81, "speed_km_per_s": 6.0, "lifetime_ps": 160, "percent_of_heat": 1.7}], "heat_capacity_weighted_anharmonic_linewidth_percent_of_frequency": 0.59, "cubic_forces_at_classical_thermal_displacements_percent_of_harmonic": 15, "four_phonon_percent_of_heat_carrying_phonons_scattering": 15, "tunnelling_percent_of_conductivity": 0}, "measured": ["The measured thermal conductivity of the lattice is about 110 W/(m K), at 300 K (quoted by Wang et al., Nanophotonics, 2024).", "Defects scatter too, so a real sample's value tends to lie below a perfect crystal's.", "Measured: thermal conductivity 0.77 W/(cm K), or 77 W/(m K) (300 K, n-type).", "Measured: thermal conductivity 100 W/(m K) (300 K).", "Measured: thermal conductivity 0.77 W/(cm K) (300 K, n-type)."], "structure": {"cell": {"a": 5.451}, "sites": [["Ga", "4a", 0, 0, 0], ["P", "4c", 0.25, 0.25, 0.25]], "relaxed_in": "r²SCAN", "starting_structure": "a measured one from the Crystallography Open Database"}, "ground_state": {"method": "r²SCAN", "program": "dft", "energy_above_hull_meV_per_atom": 0, "magnetic_order": "none"}, "notes_on_the_results": {"notes": ["The conductivity would be 20% higher without four-phonon scattering, and 4% lower in the relaxation-time approximation.", "Our own correction for the longest sound waves, which phono3py's mesh samples poorly, gives 6% of the conductivity.", "A separate calculation of its harmonic spectrum, by frozen waves, found no imaginary mode at its own wavevectors."]}, "run_times": {"this_property": ["Drawing of randomly displaced supercells: 1 s on 4 vCPUs (AMD EPYC).", "r²SCAN single point, 74 runs: from 6 s (18 atoms, 12 k-points) to 21 s (26 atoms, 18 k-points) on 4 vCPUs (AMD EPYC), summing to 16 min.", "r²SCAN single point, 6 runs: from 8 s (30 atoms, 3×3×3 k-mesh) to 15 s (30 atoms, 32 k-points) on 16 vCPUs (AMD EPYC), summing to 68 s.", "r²SCAN DFPT permittivity and Born charges with their ground state (2 atoms, 7×7×7 k-mesh, 8×8×8 k-mesh for the field's response in a reduced basis): 25 s on 4 vCPUs (Intel Xeon).", "phono3py and FourPhonon, phonon Boltzmann transport with three-phonon scattering and randomly sampled four-phonon processes, after a fit of force constants to given forces (2 atoms, 9,261 three-phonon q-points): 94 s on 16 vCPUs (Intel Xeon).", "Together these used 1.8 vCPU-hours."]}}